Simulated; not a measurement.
{"formula": "Ag3PS4", "space_group": "Pmn2_1", "property": "dielectric response", "method": {"name": "r²SCAN perturbation theory, at 0 K", "program": "dft", "known_error": "In our tests against measurements, in r²SCAN, electronic permittivities over 5, in transition metals' compounds, were typically 16% too high (12 crystals), and static ones under 20 in those compounds were 13% off (10, mostly measured at room temperature)."}, "notes": ["The indices and the reflectance, at normal incidence, hold well below the gap and above the vibrations, and the polarisability is by Clausius and Mossotti's relation. A single permittivity is a mean over directions, and the single index and the reflectance follow from the mean electronic permittivity. The principal indices are listed lowest first, and the birefringence is their spread.", "Tensors have x along a and y in the plane of a and b, and a Born tensor is that of the atom at its site's listed position, with a row for each direction of the field. An element's sites are numbered in the structure's order.", "The listed frequencies are harmonic, at Γ and transverse, with each degenerate set given once. Stability away from Γ wasn't calculated.", "The static permittivity is for a cell that keeps its shape, so it leaves out any part from a piezoelectric strain.", "The remaining notes are on the crystal's structure and ground state.", "r²SCAN puts Cu's and Ag's filled d levels too high, so such a compound's gap is typically 0.6 to 1.1 eV too narrow, and can close."], "structure": {"cell": {"a": 7.638, "b": 6.907, "c": 6.51}, "sites": [["Ag", "2a", 0, 0.1479, 0], ["Ag", "4b", 0.2234, 0.2996, 0.4452], ["P", "2a", 0, 0.8054, 0.4688], ["S", "2a", 0, 0.0763, 0.6011], ["S", "2a", 0, 0.8084, 0.1543], ["S", "4b", 0.2202, 0.6568, 0.567]], "relaxed_in": "r²SCAN", "starting_structure": "a measured one from the Crystallography Open Database"}, "values": {"static_permittivity": 9.3, "electronic_permittivity": 6.45, "ionic_permittivity": 2.85, "refractive_index": 2.54, "principal_refractive_indices": [2.521, 2.522, 2.573], "birefringence": 0.051, "reflectance_below_the_gap": 0.189, "electronic_polarisability_Å3_per_formula_unit": 26.4, "static_permittivity_tensor": [[9.3, 0, 0], [0, 8.81, 0], [0, 0, 9.8]], "electronic_permittivity_tensor": [[6.36, 0, 0], [0, 6.36, 0], [0, 0, 6.62]], "born_charges_e": [{"site": "Ag1", "mean": 1.11, "tensor": [[1.27, 0, 0], [0, 0.9, -0.03], [0, 0.03, 1.14]]}, {"site": "Ag2", "mean": 1.07, "tensor": [[0.94, 0.01, 0.03], [-0.01, 1.19, 0.06], [0.05, 0.05, 1.09]]}, {"site": "P", "mean": 3.07, "tensor": [[3.16, 0, 0], [0, 2.7, 0.1], [0, -0.1, 3.34]]}, {"site": "S1", "mean": -1.47, "tensor": [[-0.83, 0, 0], [0, -2.37, -0.61], [0, -0.68, -1.21]]}, {"site": "S2", "mean": -1.66, "tensor": [[-0.91, 0, 0], [0, -0.97, 0.09], [0, 0.05, -3.08]]}, {"site": "S3", "mean": -1.6, "tensor": [[-2.28, 0.76, -0.48], [0.6, -1.32, 0.21], [-0.48, 0.2, -1.18]]}], "infrared_active_frequencies_cm-1": [24, 28, 28, 47, 56, 56, 58, 59, 65, 69, 76, 120, 132, 133, 162, 175, 191, 192, 215, 216, 240, 243, 264, 272, 275, 276, 298, 300, 397, 402, 484, 497, 503, 507, 532], "permittivity_that_each_adds": [0.09, 0.0, 0.0, 0.0, 0.04, 0.0, 0.01, 0.05, 0.03, 0.15, 0.15, 0.61, 0.42, 0.43, 0.02, 0.02, 0.0, 0.01, 0.0, 0.0, 0.0, 0.0, 0.02, 0.0, 0.01, 0.01, 0.02, 0.01, 0.0, 0.0, 0.27, 0.0, 0.27, 0.17, 0.02], "other_optical_frequencies_cm-1": [29, 34, 45, 73, 152, 176, 195, 258, 277, 500], "highest_polar_longitudinal_frequency_cm-1": 539}, "ground_state": {"method": "r²SCAN", "program": "dft", "energy_above_hull_meV_per_atom": 0, "magnetic_order": "none"}, "notes_on_the_results": {"notes": ["Of the 2.85 that the ions add to the mean permittivity, 0.61 comes from the vibration at 120 cm⁻¹ (kinetic energy 50% S, 36% Ag and 14% P), 0.43 from that at 133 cm⁻¹ (52% S, 29% Ag and 19% P) and 0.42 from that at 132 cm⁻¹ (53% S, 31% Ag and 16% P). The lowest vibration that adds 0.1 or more is at 69 cm⁻¹ (89% Ag), and adds 0.15. The polar vibrations' mean frequency, weighted by what each adds and taken over inverse squares, is 120 cm⁻¹. That leaves out those under 56 cm⁻¹, which together add only 0.09.", "The lowest optical vibration's kinetic energy is 90% Ag, and the highest one's 65% P and 35% S."]}, "run_times": {"this_property": ["r²SCAN DFPT Γ-point phonons, permittivity and Born charges with their ground state (16 atoms, 48 k-points, 8×8×8 k-mesh for the field's response in a reduced basis): 16 min on 16 vCPUs (Intel Xeon)."]}}